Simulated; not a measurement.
{"title": "The residual resistivity of Ir (fcc) with Ta on sites of Ir, 12.0 for each 100 of all its sites", "composition, at.%": {"Ir": 88.0, "Ta": 12.0}, "the perfect crystal": "Ir (fcc), Fm-3m (225)", "series": ["The residual resistivity of Ir (fcc) with Ta on sites of Ir", "The residual resistivity of Ir (fcc) with defects, about 12 for each 100 of all the crystal's sites", "The residual resistivity of metals with Ta on sites of the host, about 12 for each 100 of all the crystal's sites"], "method": "The Kubo–Greenwood formula, summed by our own script on the levels and velocities of plane-wave PAW DFT in VASP 6.6.1, in r²SCAN, PBEsol and LDA, all on structures that PBEsol relaxed at 400 eV on 2×2×2 k-points. Each method has one self-consistent run on each cell, on 8 other inequivalent k-points, at 400 eV, with a Gaussian smearing of 0.1 eV and the PBE PAW datasets Ta and Ir. The runs have no spin, and no moments were tried. A periodic cell conducts perfectly by itself, so each one's conductivity, as a mean over directions, was summed with an added scattering rate η of 0.1 to 0.5 eV (a Lorentzian's half width), and fitted to 1/(ρ + aη) + cη. The result is the cells' mean ρ, and the extrapolation is our own. The atoms are at rest, so it leaves out phonons, as well as grain boundaries, surfaces, spin–orbit coupling and localisation beyond the cell.", "structures found by": "Three supercells of different shapes each had 208 Ir sites. In each, 25 random Ir atoms were replaced by Ta. Each cell was shaken and relaxed on the learned potential PET-MAD, and PBEsol then relaxed its atoms and its cell. The disorder is frozen in, and wasn't annealed. We didn't calculate whether the crystal would hold so much, or would hold it in this form, so a real film may instead have other defects, clusters or a second phase.", "our tests": "We compared about 680 of our results with about 3 defects for each 100 sites, in PBEsol, with the dilute limit by another method and program, which they needn't match exactly. In hosts with ample carriers, about 530 defects with no spin gave a median of 0.99 times that limit, with four fifths between 0.78 and 1.22 times, and all between 0.3 and 2.5. Another 70 weak scatterers, whose limit is under 5 µΩ·cm, gave 0.8 to 2.3 times, and 34 that were run with spin 0.2 to 1.9. In semimetals and other hosts with few carriers, 46 gave 0.1 to 3.3 times. That leaves out the cases that we call unresolved and ten whose guests lay in another place, and no larger amount was compared. The functionals share these errors, so their spread is no bound on them.", "lab check": "This method narrowly passed its lab check on crystals. r²SCAN (or PBEsol, for three with moments) was off by a factor of 1.32 on average, where our limit for passing is 1.35, against the measured residual resistivities of 21 crystals with 2 to 26% of vacancies or solutes. It gave 0.6 to 1.3 times the measured value, but 3.5 times for one nitride whose perfect crystal is unstable. It put in the right order all ten pairs that differ only in amount, and whose measured values differ by over 20%. None had interstitials or exchanged atoms, and none was of NiAl, TiN, Ru, Mo, Rh or Ir.", "doubts": ["Spin–orbit coupling, which these values lack, raised the resistivity of a lone defect of their sort by 24% in our other runs."], "results": {"r²SCAN": {"the residual resistivity, in µΩ·cm": 39.1, "the same from each cell alone, µΩ·cm": [40.8, 38.5, 38.1], "the same from η of 0.2 to 0.6 eV, µΩ·cm": 40.0, "the same for the perfect crystal, which should give zero, µΩ·cm": 0.1, "states at the Fermi level, per eV and atom": 0.76, "the perfect crystal's states there": 0.81}, "PBEsol": {"the residual resistivity, in µΩ·cm": 38.0, "the same from each cell alone, µΩ·cm": [39.8, 37.4, 36.7], "the same from η of 0.2 to 0.6 eV, µΩ·cm": 38.8, "the same for the perfect crystal, which should give zero, µΩ·cm": 0.1, "states at the Fermi level, per eV and atom": 0.8, "the perfect crystal's states there": 0.84}, "LDA": {"the residual resistivity, in µΩ·cm": 37.0, "the same from each cell alone, µΩ·cm": [38.3, 36.9, 35.8], "the same from η of 0.2 to 0.6 eV, µΩ·cm": 37.8, "the same for the perfect crystal, which should give zero, µΩ·cm": 0.1, "states at the Fermi level, per eV and atom": 0.8, "the perfect crystal's states there": 0.84}}, "the methods' range, as % of their mean": 6, "the resistivity over the number of defects for each 100 of all the sites, µΩ·cm": {"r²SCAN": 3.3, "PBEsol": 3.2, "LDA": 3.1}, "each element's rough share of the states at the Fermi level within the atoms' spheres, in r²SCAN, %": {"Ir": 93, "Ta": 7}, "the relaxed cells, in PBEsol": {"density, g/cm³": 22.0, "the perfect crystal's density, g/cm³": 22.6, "swelling over the perfect crystal with as many sites, % by volume (unsure by 0.5 points or more)": 2.3, "the largest principal strain of any cell against the perfect crystal, at equal volumes, % (unsure by up to 2 points)": 0.1, "rms move of the atoms from their sites, Å": 0.05, "shortest and typical distance from an atom of the first element to the nearest of the second, Å": {"Ta–Ta": [2.75, 2.92], "Ta–Ir": [2.6, 2.66], "Ir–Ir": [2.64, 2.69]}}, "the first cell": {"vectors, Å": [[3.864, -9.667, 9.659], [3.861, -7.733, -11.588], [13.518, 5.8, 0.002]], "atoms, Å": [["Ta", 15.45, -13.61, -1.99], ["Ta", 19.31, -9.69, -1.91], ["Ta", 15.45, -11.46, 0.0], ["Ta", 7.78, -5.87, -9.65], ["Ta", 5.79, -9.67, -7.87], ["Ta", 11.59, -3.94, -7.68], ["Ta", 5.8, -11.65, -5.73], ["Ta", 15.43, -5.79, -1.93], ["Ta", 9.62, -13.45, 0.01], ["Ta", 5.78, -7.79, -5.79], ["Ta", 7.73, -9.66, -1.93], ["Ta", 13.53, -9.68, 3.85], ["Ta", 5.8, -5.81, -3.88], ["Ta", 9.7, -3.97, -1.99], ["Ta", 17.38, -3.86, 5.79], ["Ta", 19.29, -7.73, 3.85], ["Ta", 5.73, -3.9, -1.87], ["Ta", 7.63, -1.85, -1.98], ["Ta", 9.74, 0.1, -1.99], ["Ta", 3.86, -7.73, 0.02], ["Ta", 9.72, -1.94, 0.16], ["Ta", 9.57, -7.8, 5.79], ["Ta", 11.58, -5.8, 5.83], ["Ta", 13.6, -3.8, 5.82], ["Ta", 11.57, 3.87, 0.0], ["Ir", 17.32, -3.87, -9.66], ["Ir", 17.39, -5.81, -7.71], ["Ir", 17.35, -7.7, -5.78], ["Ir", 15.44, -11.58, -3.87], ["Ir", 17.36, -9.65, -3.85], ["Ir", 19.3, -7.73, -3.87], ["Ir", 17.32, -11.6, -1.95], ["Ir", 11.59, -5.78, -9.65], ["Ir", 13.49, -3.85, -9.65], ["Ir", 15.4, -1.97, -9.7], ["Ir", 9.63, -9.67, -7.7], ["Ir", 11.58, -7.76, -7.73], ["Ir", 13.52, -5.78, -7.71], ["Ir", 15.46, -3.89, -7.68], ["Ir", 9.65, -11.61, -5.79], ["Ir", 11.58, -9.64, -5.82], ["Ir", 13.5, -7.72, -5.79], ["Ir", 15.43, -5.84, -5.8], ["Ir", 17.36, -3.87, -5.82], ["Ir", 9.67, -13.52, -3.85], ["Ir", 11.58, -11.56, -3.9], ["Ir", 13.53, -9.67, -3.87], ["Ir", 15.44, -7.71, -3.89], ["Ir", 17.38, -5.81, -3.86], ["Ir", 9.64, -15.42, -1.9], ["Ir", 11.56, -13.56, -1.89], ["Ir", 13.51, -11.58, -1.91], ["Ir", 15.45, -9.62, -1.91], ["Ir", 17.37, -7.72, -1.92], ["Ir", 17.41, -9.64, 0.0], ["Ir", 19.34, -7.71, -0.01], ["Ir", 5.78, -7.71, -9.67], ["Ir", 9.68, -3.84, -9.68], ["Ir", 7.71, -7.78, -7.7], ["Ir", 9.69, -5.8, -7.73], ["Ir", 13.51, -1.94, -7.74], ["Ir", 15.44, 0.05, -7.73], ["Ir", 7.69, -9.7, -5.78], ["Ir", 9.67, -7.74, -5.81], ["Ir", 11.59, -5.82, -5.79], ["Ir", 13.58, -3.89, -5.81], ["Ir", 15.45, -1.89, -5.81], ["Ir", 7.74, -11.61, -3.85], ["Ir", 9.67, -9.66, -3.87], ["Ir", 11.59, -7.75, -3.82], ["Ir", 13.51, -5.8, -3.86], ["Ir", 15.45, -3.88, -3.82], ["Ir", 7.72, -13.5, -1.93], ["Ir", 9.72, -11.57, -1.94], ["Ir", 11.55, -9.66, -1.92], ["Ir", 13.54, -7.76, -1.93], ["Ir", 17.38, -3.87, -1.94], ["Ir", 7.72, -15.48, 0.01], ["Ir", 11.61, -11.6, 0.0], ["Ir", 13.52, -9.64, 0.02], ["Ir", 15.42, -7.72, -0.01], ["Ir", 17.38, -5.81, 0.01], ["Ir", 13.51, -11.63, 1.93], ["Ir", 15.45, -9.68, 1.98], ["Ir", 17.39, -7.72, 1.92], ["Ir", 3.85, -7.74, -7.73], ["Ir", 5.81, -5.8, -7.73], ["Ir", 7.72, -3.88, -7.71], ["Ir", 7.72, -5.8, -5.83], ["Ir", 9.71, -3.86, -5.81], ["Ir", 11.61, -1.95, -5.79], ["Ir", 13.54, 0.0, -5.83], ["Ir", 5.76, -9.66, -3.86], ["Ir", 7.77, -7.73, -3.9], ["Ir", 9.66, -5.8, -3.88], ["Ir", 11.59, -3.86, -3.87], ["Ir", 13.53, -1.95, -3.9], ["Ir", 15.44, -0.01, -3.86], ["Ir", 5.79, -11.59, -1.91], ["Ir", 9.68, -7.76, -1.91], ["Ir", 11.61, -5.79, -1.93], ["Ir", 13.53, -3.9, -1.93], ["Ir", 15.41, -1.99, -1.9], ["Ir", 7.73, -11.61, 0.0], ["Ir", 9.62, -9.67, 0.0], ["Ir", 11.57, -7.71, 0.02], ["Ir", 13.51, -5.82, -0.01], ["Ir", 15.43, -3.87, 0.04], ["Ir", 7.72, -13.55, 1.96], ["Ir", 9.67, -11.6, 1.91], ["Ir", 11.61, -9.66, 1.95], ["Ir", 13.54, -7.74, 1.93], ["Ir", 15.47, -5.81, 1.92], ["Ir", 17.37, -3.86, 1.93], ["Ir", 15.45, -7.71, 3.89], ["Ir", 17.38, -5.81, 3.88], ["Ir", 3.85, -5.81, -5.79], ["Ir", 5.78, -3.89, -5.81], ["Ir", 7.71, -1.93, -5.77], ["Ir", 3.86, -7.73, -3.85], ["Ir", 7.7, -3.85, -3.86], ["Ir", 9.68, -1.95, -3.84], ["Ir", 11.63, -0.02, -3.87], ["Ir", 13.55, 1.91, -3.87], ["Ir", 5.78, -7.72, -1.92], ["Ir", 7.7, -5.82, -1.92], ["Ir", 11.54, -1.91, -1.92], ["Ir", 13.56, 0.01, -1.91], ["Ir", 5.76, -9.66, 0.01], ["Ir", 7.71, -7.73, 0.0], ["Ir", 9.67, -5.8, 0.02], ["Ir", 11.59, -3.87, 0.01], ["Ir", 13.51, -1.94, 0.01], ["Ir", 15.44, -0.06, -0.01], ["Ir", 5.81, -11.57, 1.96], ["Ir", 7.75, -9.66, 1.92], ["Ir", 9.65, -7.75, 1.96], ["Ir", 11.55, -5.79, 1.97], ["Ir", 13.51, -3.88, 1.94], ["Ir", 15.45, -1.93, 1.94], ["Ir", 7.7, -11.6, 3.84], ["Ir", 9.65, -9.62, 3.85], ["Ir", 11.58, -7.68, 3.84], ["Ir", 13.52, -5.76, 3.85], ["Ir", 15.43, -3.83, 3.85], ["Ir", 13.51, -7.75, 5.77], ["Ir", 15.48, -5.81, 5.77], ["Ir", 3.9, -3.85, -3.88], ["Ir", 5.78, -1.92, -3.87], ["Ir", 7.74, -0.02, -3.91], ["Ir", 3.84, -5.78, -1.95], ["Ir", 11.61, 1.94, -1.94], ["Ir", 13.55, 3.88, -1.92], ["Ir", 5.79, -5.82, 0.01], ["Ir", 7.79, -3.83, -0.05], ["Ir", 11.61, -0.02, 0.01], ["Ir", 13.52, 1.97, 0.01], ["Ir", 5.76, -7.76, 1.93], ["Ir", 7.71, -5.8, 1.94], ["Ir", 9.66, -3.86, 1.93], ["Ir", 11.63, -1.92, 1.93], ["Ir", 13.54, 0.02, 1.94], ["Ir", 5.78, -9.68, 3.85], ["Ir", 7.73, -7.74, 3.87], ["Ir", 9.66, -5.82, 3.92], ["Ir", 11.59, -3.88, 3.88], ["Ir", 13.52, -1.93, 3.92], ["Ir", 15.45, 0.0, 3.87], ["Ir", 5.78, -11.6, 5.8], ["Ir", 7.71, -9.67, 5.8], ["Ir", 15.46, -1.91, 5.8], ["Ir", 11.57, -7.76, 7.72], ["Ir", 13.54, -5.81, 7.74], ["Ir", 15.48, -3.87, 7.71], ["Ir", 1.92, -3.88, -1.92], ["Ir", 3.85, -1.96, -1.95], ["Ir", 5.75, 0.0, -1.9], ["Ir", 3.85, -3.87, 0.02], ["Ir", 5.82, -1.98, -0.01], ["Ir", 7.75, -0.08, -0.02], ["Ir", 9.67, 1.9, 0.05], ["Ir", 3.86, -5.78, 1.92], ["Ir", 5.79, -3.87, 1.93], ["Ir", 7.73, -1.96, 1.92], ["Ir", 9.66, 0.01, 1.94], ["Ir", 11.58, 1.91, 1.94], ["Ir", 3.87, -7.72, 3.86], ["Ir", 5.81, -5.82, 3.85], ["Ir", 7.71, -3.88, 3.85], ["Ir", 9.64, -1.94, 3.86], ["Ir", 11.59, -0.07, 3.88], ["Ir", 5.82, -7.76, 5.78], ["Ir", 7.72, -5.77, 5.78], ["Ir", 9.65, -3.87, 5.79], ["Ir", 11.55, -1.97, 5.76], ["Ir", 5.77, -9.64, 7.74], ["Ir", 7.69, -7.7, 7.74], ["Ir", 9.64, -5.77, 7.7], ["Ir", 1.96, -1.95, -0.01], ["Ir", 3.85, -0.01, 0.02], ["Ir", 5.77, 1.94, -0.03], ["Ir", 1.91, -3.87, 1.96], ["Ir", 3.86, -1.94, 1.95], ["Ir", 5.79, 0.01, 1.93], ["Ir", 3.85, -3.84, 3.89], ["Ir", 3.9, -5.79, 5.78], ["Ir", 3.87, -7.71, 7.72], ["Ir", 3.87, -7.72, -11.58]]}, "run_times": ["relaxations with the learned potential PET-MAD, and not DFT, 4 runs (208 atoms): 29 to 34 s each on 4 vCPUs (AMD EPYC).", "PBEsol relaxation, in VASP, 4 runs (208 atoms): 1,807 to 4,252 s each on 32 vCPUs (AMD EPYC).", "r²SCAN single point with optical matrix elements, in VASP, 6 runs (208 atoms): 3,081 to 7,151 s each on 32 vCPUs (AMD EPYC, Intel Xeon).", "PBEsol single point with optical matrix elements, in VASP, 6 runs (208 atoms): 2,370 to 5,927 s each on 32 vCPUs (AMD EPYC, Intel Xeon).", "LDA single point with optical matrix elements, in VASP, 6 runs (208 atoms): 1,721 to 5,762 s each on 32 vCPUs (AMD EPYC, Intel Xeon)."]}